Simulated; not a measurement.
{"step": "cyclo[CH2CH2CH2CH2CH2]* → cyclo[CH2CH2CH2CH2CH]* + H*", "face": "Ti₅Si₃(0001)", "about": "Part of a network of reactions for the thermal atomic layer deposition of Ti5Si3 on itself. The slab was cut from the crystal at rev-vdW-DF2's lattice (a = 7.444, c = 5.105 Å), and is 7.7 Å thick, with its lowest 53% of atoms held and Si and Ti outermost. In rev-vdW-DF2 it had the lowest surface energy of 13 endings of 3 low-index faces that aren't polar, each in its smallest cell, at chemical potentials midway between those of the film's equilibria with its two neighbouring solids. It's a magnet in rev-vdW-DF2, with up to 0.3 μB on an atom, and the learned potentials that proposed its structures take no spin. In rev-vdW-DF2's tests of this slab with Cl, CO and an adatom, a finer k-mesh than the energies' moved an energy of adsorption by up to 0.005 eV (0.2%), and more held layers by 0.08 eV (3.8%), where the percentages are of those energies' mean size. The moments lie in the slab's held underside, and the calculated crystal has none. They vary by a few μB a cell with the method and the k-mesh, at little cost in energy. r²SCAN+rVV10 would make the clean slab a stronger magnet, and 10 meV an atom lower than without spin, but that state isn't used.", "method": "Plane-wave PAW DFT in our DFT code. rev-vdW-DF2 made the structures and vibrations, from starts that learned potentials proposed, and r²SCAN+rVV10, optB88-vdW and RPBE are single points on those structures. optB88-vdW is close kin to rev-vdW-DF2, so their agreement shows little, and RPBE has no dispersion, so it binds large fragments too weakly. A star marks what is adsorbed. Each fragment is alone in its cell on a clean face, where a film that grows is crowded and rough. Energies are electronic, with no zero-point energy unless they say so. The slab is Ti54Si36, with its lowest 48 atoms held, in a cell of 1.44 nm² by 25 Å, with a dipole correction. Its k-mesh is 2×2 shifted for structures and 3×3 shifted for energies, which are extrapolated from a Gaussian smearing of 0.2 eV. Each energy had a search for lower electronic states. rev-vdW-DF2's also tested for a magnet, and the other methods have spin only where it found one. Wavenumbers are with the slab held still, so by the reduced mass the stretch of a bond to one of its atoms is too low, by up to about half where that atom is much the lighter. Reactants and products are each at their lowest found, and apart, from runs that aren't among those timed here. Free molecules and solids were relaxed in rev-vdW-DF2 too, in cells and meshes of their own, and each method has one cutoff for them and the slab. Atoms count as bonded within 1.22 times the sum of their covalent radii plus 0.1 Å, and hollows of different stacking aren't told apart.", "search": "The learned potential PET-MAD began 18 scans and 40 guesses with the bonds half made, and refined the lowest, which it also tried at 24 other places. Another learned potential climbed from 32 copies of the lowest tops. DFT tried 2 of the lowest paths, and a lower one may exist. Moves between sites and conformers are taken to be faster than the step. One calculator jumped between all these structures, which is the likely cause of any warning on its trajectory's energy.", "known_errors": ["Against 15 barriers of small molecules on Ru, Rh, Ir and NiAl, derived from measurements (three are those of functionals that match molecular beams, one of them RPBE), the mean absolute error was 0.41 eV (46% of the mean size) in rev-vdW-DF2, 0.50 (55%) in r²SCAN+rVV10, 0.35 (39%) in optB88-vdW and 0.16 (18%) in RPBE. On average rev-vdW-DF2 put the 7 from the gas 0.56 eV (77%) too low, the 5 splittings on the surface 0.29 eV (31%) too low and the 3 recombinations 0.28 eV (22%) too high. In rev-vdW-DF2, 29 differences between them of over 0.2 eV (0.87 on average) were 58% off, and 86% had the right sign. So rev-vdW-DF2 missed our pass mark (0.2 eV and 25%, with differences under 50% off and 85% right in sign). RPBE met it. Trends between faces are barely tested. No measured case had a halogen, a precursor or a large ligand, or was on Mo or a silicide.", "A random 162 steps were searched again on PET-MAD alone, about three times as hard and from another seed. In rev-vdW-DF2 its top was over 0.1 eV lower (about 14% of a typical barrier) in 24, and that much higher in 11. Only 10 of the lower ones were converged saddles that lead to the products, and those were at most 0.5 eV lower.", "As a test of the program alone, VASP made r²SCAN+rVV10 single points on the same structures for 1099 steps of smaller fragments without spin. Its barriers differed from our DFT code's by a mean 0.004 eV (0.6% of their mean size), and by at most 0.03."], "outcome": "The top is a saddle that was converged on DFT's forces, with a negative curvature along its mode. DFT relaxations from its two sides gave the structures before and after it. Those could stop at 0.05 eV/Å, so either may be a shelf and no true minimum.", "top_above_the_reactants_eV": {"rev-vdW-DF2": 0.23, "r²SCAN+rVV10": 0.28, "optB88-vdW": 0.27, "RPBE": 0.28, "range": "0.05 eV, 19% of their mean size (0.05 eV without RPBE)"}, "top_above_the_free_molecule_eV": {"rev-vdW-DF2": -0.41, "r²SCAN+rVV10": -0.45, "optB88-vdW": -0.36, "RPBE": 0.86, "range": "1.31 eV, 252% of their mean size (0.09 eV without RPBE)", "signs": "differ, but only by RPBE's"}, "reaction_energy_eV": {"rev-vdW-DF2": -2.0, "r²SCAN+rVV10": -2.08, "optB88-vdW": -1.93, "RPBE": -1.78, "range": "0.30 eV, 15% of their mean size (0.15 eV without RPBE)", "signs": "agree"}, "rates": {"about": "By transition-state theory, at kT/h over the highest in free energy of the top and the two sides, with no tunnelling, diffusion or count of equivalent paths. Where two fragments meet, a constant is per site, and is to be multiplied by both coverages. The adsorbate's atoms vibrate harmonically on a rigid slab, with imaginary modes and those under 50 cm⁻¹ raised to that, which understates the entropy of what is loosely bound.", "°C": [200, 300, 400], "forward": {"rev-vdW-DF2_zero_point_change_to_the_top_eV": -0.14, "rev-vdW-DF2_prefactor_over_the_top_at_300_°C_per_s": "4.6e+12", "log10_rate_constant_per_s": {"rev-vdW-DF2": [11.7, 11.9, 12.1], "r²SCAN+rVV10": [11.1, 11.4, 11.6], "optB88-vdW": [11.3, 11.5, 11.8], "RPBE": [11.1, 11.4, 11.7], "range": [0.6, 0.5, 0.5], "range_without_RPBE": [0.6, 0.5, 0.5]}}, "backward": {"rev-vdW-DF2_zero_point_change_to_the_top_eV": -0.04, "rev-vdW-DF2_prefactor_over_the_top_at_300_°C_per_s": "3.4e+13", "log10_rate_constant_per_s": {"rev-vdW-DF2": [-9.8, -5.7, -2.8], "r²SCAN+rVV10": [-11.3, -6.9, -3.8], "optB88-vdW": [-9.6, -5.5, -2.6], "RPBE": [-8.1, -4.2, -1.5], "range": [3.2, 2.7, 2.3], "range_without_RPBE": [1.7, 1.4, 1.2]}}, "from_the_gas": {"about": "Of an ideal gas that is trapped at every collision, and then either leaves or takes this step, on 15 sites a nm².", "collisions_per_site_and_s_at_10_Pa": [9600.0, 8800.0, 8100.0], "log10_chance_per_collision": {"rev-vdW-DF2": [0.0, -0.2, -0.6], "r²SCAN+rVV10": [0.0, -0.1, -0.4], "optB88-vdW": [-0.1, -0.5, -1.0], "RPBE": [-12.5, -11.1, -10.0], "range": [12.5, 11.0, 9.6], "range_without_RPBE": [0.1, 0.4, 0.6]}}}, "in_rev-vdW-DF2": {"apart": {"cyclo[CH2CH2CH2CH2CH2]*": "H to 1 Ti; H to 2 Ti", "cyclo[CH2CH2CH2CH2CH]*": "C to 3 Ti; H to 1 Ti (×3); C to 1 Ti (×2)", "H*": "H to 3 Ti"}, "along_the_path": {"before": {"eV_against_the_top_on_the_structures_mesh": -0.24, "parting_C7–H9_Å": 1.16, "bonded": "H to 2 Ti; H to 1 Ti"}, "top": {"eV_against_the_top_on_the_structures_mesh": 0.0, "parting_C7–H9_Å": 1.46, "bonded": "C to 1 Ti (×2); H to 3 Ti; H to 1 Ti"}, "after": {"eV_against_the_top_on_the_structures_mesh": -1.49, "parting_C7–H9_Å": 2.99, "bonded": "C to 1 Ti (×2); H to 1 Ti (×3); C to 3 Ti"}}, "at_the_top": {"bonds_to_the_slab_Å": {"C7–Ti(s)": [2.44], "H9–Ti(s)": [1.88, 1.96, 2.02], "C10–Ti(s)": [2.52], "H12–Ti(s)": [1.97]}, "own_bonds_Å": {"C1–C4": 1.53, "C4–C7": 1.55, "C7–C10": 1.52, "C10–H12": 1.16, "C1–C13": 1.53, "C10–C13": 1.54}, "bader_charge_e": -0.55, "bader_charges_e": {"C1": 0.04, "C4": 0.04, "C7": -0.18, "C10": -0.03, "C13": 0.05}, "work_function_eV": {"clean": 4.54, "with_it": 3.88}, "d_band_centre_of_the_bonded_atoms_when_clean_eV": 0.95, "moment_of_the_cell_μB": {"clean": 2.07, "with_it": 0.01}, "largest_move_of_a_slab_atom_Å": 0.23, "wavenumbers_cm-1": "840i 61 68 93 126 202 221 300 375 546 615 779 819 851 861 894 914 998 1005 1021 1048 1126 1145 1162 1197 1208 1235 1270 1287 1295 1303 1334 1420 1431 1444 1518 2327 2831 2850 2935 2943 2950 2996 2999 3007", "structure_Å": "C1 0.00 0.00 3.45; H2 -0.02 -0.62 4.36; H3 0.76 -0.43 2.78; C4 -1.36 0.05 2.75; H5 -2.19 0.06 3.48; H6 -1.54 -0.85 2.13; C7 -1.37 1.39 1.97; H8 -2.33 1.93 2.08; H9 -1.46 0.86 0.61; C10 -0.20 2.22 2.49; H11 -0.48 3.27 2.68; H12 0.72 2.34 1.80; C13 0.32 1.47 3.73; H14 -0.24 1.83 4.61; H15 1.39 1.66 3.91; Ti(s) 0.05 1.81 0.02; Ti(s) -1.51 -0.97 -0.25; Ti(s) -2.99 1.76 -0.22"}}, "notes": ["In RPBE the reactant lies above the free molecule at this structure, so that method's rates here mean little.", "No barrier was sought between the gas and its adsorbed state."], "doubts": ["Some of these results are doubtful; see the notes after them."], "notes_on_the_results": {"doubts": ["cyclo[CH2CH2CH2CH2CH2]* has no spin in r²SCAN+rVV10, which would make the slab a stronger magnet. Its energy includes rev-vdW-DF2's change with spin less the clean slab's, of -0.01 eV.", "cyclo[CH2CH2CH2CH2CH2]* had the program's warning on its electronic state: unconfirmed state.", "cyclo[CH2CH2CH2CH2CH]* has no spin in r²SCAN+rVV10, which would make the slab a stronger magnet. Its energy includes rev-vdW-DF2's change with spin less the clean slab's, of -0.03 eV.", "cyclo[CH2CH2CH2CH2CH]* had the program's warning on its electronic state: changed order, unconfirmed state.", "H* has no spin in r²SCAN+rVV10, which would make the slab a stronger magnet. Its energy includes rev-vdW-DF2's change with spin less the clean slab's, of -0.03 eV.", "H* had the program's warning on its electronic state: changed order, unconfirmed state.", "The top has no spin in r²SCAN+rVV10, which would make the slab a stronger magnet. Its energy includes rev-vdW-DF2's change with spin less the clean slab's, of -0.02 eV.", "The top had the program's warning on its electronic state: unconfirmed state."]}, "run_times": ["a search for a fragment's poses with the learned potential PET-MAD (105 atoms): 845 s on 16 vCPUs (Intel Xeon).", "a search for a step's saddles with the learned potential PET-MAD (105 atoms): 934 s on 16 vCPUs (AMD EPYC).", "rev-vdW-DF2 search for a saddle and its ends in our DFT code, with the learned potential PET-MAD choosing the steps (105 atoms): 4,067 s on 16 vCPUs (Intel Xeon).", "rev-vdW-DF2 relaxation of a slab in our DFT code (90 atoms): 360 s on 16 vCPUs (AMD EPYC).", "rev-vdW-DF2 single point on a slab in our DFT code, with a search for lower electronic states, 4 runs (90 to 105 atoms): 38 to 9,352 s each on 16 vCPUs (AMD EPYC, Intel Xeon).", "r²SCAN+rVV10 single point on a slab in our DFT code, with a search for lower electronic states, 2 runs (90 to 105 atoms): 334 to 356 s each on 16 vCPUs (Intel Xeon).", "optB88-vdW single point on a slab in our DFT code, with a search for lower electronic states (90 atoms): 889 s on 16 vCPUs (AMD EPYC).", "RPBE single point on a slab in our DFT code, with a search for lower electronic states (90 atoms): 1,175 s on 16 vCPUs (AMD EPYC).", "searches for saddles and their ends with a learned potential, and not DFT (105 atoms): 22 s on one shared H100.", "rev-vdW-DF2 single point on a slab in our DFT code, with a search for lower electronic states (105 atoms): 2,993 s on 32 vCPUs (Intel Xeon).", "optB88-vdW single point on a slab in our DFT code, with a search for lower electronic states (105 atoms): 1,189 s on 32 vCPUs (AMD EPYC).", "RPBE single point on a slab in our DFT code, with a search for lower electronic states (105 atoms): 1,575 s on 32 vCPUs (AMD EPYC).", "rev-vdW-DF2 force constants of an adsorbate by finite differences in our DFT code, 3 runs (105 atoms): 1,581 to 2,636 s each on 16 vCPUs (AMD EPYC, Intel Xeon)."]}